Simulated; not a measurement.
{"formula": "BaLa2ZnO5", "space_group": "I4/mcm", "property": "electric field gradients and quadrupole couplings", "method": {"name": "r²SCAN", "program": "dft", "known_error": "In our tests on 74 crystals, 83 quadrupole couplings of various elements lay typically 10% from the measured ones, and within 25% four times in five, though small ones can be far off."}, "notes": ["The gradients are for atoms at rest. Vzz is the tensor's principal value of largest size. A coupling is the size of eQVzz/h, for the isotope's tabulated quadrupole moment Q (Stone, IAEA, INDC(NDS)-0833, 2021). A site's number counts its element's sites in the structure's order.", "The remaining notes are on the crystal's structure and ground state.", "The gap in r²SCAN is typically 20 to 30% too narrow, by our tests."], "values": {"sites": {"Ba": {"Vzz_1e21_V_per_m2": -6.1, "asymmetry": 0.0, "isotope": "137Ba", "quadrupole_coupling_size_MHz": 34.8, "highest_NQR_line_MHz": 17.4}, "La": {"Vzz_1e21_V_per_m2": 7.39, "asymmetry": 0.26, "Vzz_axis": "along c", "isotope": "139La", "quadrupole_coupling_size_MHz": 36.8, "highest_NQR_line_MHz": 7.84}, "Zn": {"Vzz_1e21_V_per_m2": -5.38, "asymmetry": 0.0, "isotope": "67Zn", "quadrupole_coupling_size_MHz": 15.9, "highest_NQR_line_MHz": 4.76}, "O1": {"Vzz_1e21_V_per_m2": -0.03, "asymmetry": 0.0, "isotope": "17O", "quadrupole_coupling_size_MHz": 0.019, "highest_NQR_line_MHz": 0.006}, "O2": {"Vzz_1e21_V_per_m2": 2.88, "asymmetry": 0.1, "isotope": "17O", "quadrupole_coupling_size_MHz": 1.78, "highest_NQR_line_MHz": 0.534}}}, "structure": {"cell": {"a": 6.905, "c": 11.587}, "sites": [["Ba", "4a", 0, 0, 0.25], ["La", "8h", 0.1748, 0.6748, 0], ["Zn", "4b", 0, 0.5, 0.25], ["O", "4c", 0, 0, 0], ["O", "16l", 0.1453, 0.6453, 0.3661]], "relaxed_in": "r²SCAN", "starting_structure": "a measured one from the Crystallography Open Database"}, "ground_state": {"method": "r²SCAN", "program": "dft", "energy_above_hull_meV_per_atom": 0, "magnetic_order": "none"}, "run_times": {"this_property": ["r²SCAN single point with electric field gradients (18 atoms, 128 k-points): 21 s on 4 vCPUs (AMD EPYC)."]}}